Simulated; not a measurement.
{"formula": "LaHfGe3", "space_group": "P6_3/mmc", "property": "relaxed structure and formation energy", "method": {"name": "r²SCAN", "program": "dft", "known_error": "On alloys and other crystals with few anions or none in our tests, it missed measured formation enthalpies by 0.05 eV per atom and volumes by 1.5% on average. Its competing phases and elements may have used any of our builds. Put on one zero, their energies agreed within 0.13 meV per atom in nine of ten, but about one magnetic run in fifty ended in another state."}, "notes": ["A learned potential took the relaxation's first steps, and DFT finished it. No distortion of lower symmetry was looked for, except any that an order of spins or orbitals brings, so the crystal may be unstable against one.", "The values with spin–orbit coupling rest on a further run, with no atom moved. All the others leave it out.", "The hull is built from a list of measured and predicted phases of these elements, in the same method. Most of those were relaxed by a learned potential and then loosely by DFT, which in a few left the potential's cell as it was.", "In our tests the cohesive energies of 22 transition metals missed by 0.4 eV per atom on average, and a compound carries its elements' errors in proportion.", "The states at the Fermi level are averaged over about 0.1 eV.", "The formation energy is relative to double hcp La, hcp Hf and diamond Ge.", "Our list of phases has no other structure of this formula, so none was compared."], "values": {"formation_energy_eV_per_atom": -0.762, "energy_above_hull_meV_per_atom": 0, "cohesive_energy_eV_per_atom": 5.15, "band_gap_eV": 0.0, "states_at_fermi_level_per_eV_per_atom": 0.23, "unenhanced_sommerfeld_coefficient_mJ_per_K2_per_mol_of_atoms": 0.55, "density_g_per_cm3": 8.12, "volume_Å3_per_atom": 21.89, "magnetic_order": "none", "formation_energy_with_spin_orbit_eV_per_atom": -0.763, "band_gap_with_spin_orbit_eV": 0.0, "states_at_fermi_level_with_spin_orbit_per_eV_per_atom": 0.24, "dimensions_of_bonding": 3, "is_polar": false, "nearest_neighbours_Å": {"Ge–Ge": 2.53, "Hf–Ge": 2.72, "La–Ge": 3.23}, "neighbours": {"La": "12 Ge (6 at 3.23 and 6 at 3.40 Å) [distorted anticuboctahedron]", "Hf": "6 Ge at 2.72 Å and 2 Hf at 3.07 Å", "Ge": "2 Ge at 2.53 Å, 2 Hf at 2.72 Å and 4 La (2 at 3.23 and 2 at 3.40 Å)"}, "lowest_mixture_of_other_formulas": [{"formula": "La6Ge11", "space_group": "P2_1/c", "share_of_atoms": 0.567, "formation_energy_eV_per_atom": -0.808, "structure_is_from": "the Materials Project"}, {"formula": "Hf5Ge4", "space_group": "Pnma", "share_of_atoms": 0.25, "formation_energy_eV_per_atom": -0.763, "structure_is_from": "the Materials Project"}, {"formula": "HfGe2", "space_group": "Cmcm", "share_of_atoms": 0.183, "formation_energy_eV_per_atom": -0.479, "structure_is_from": "the Materials Project"}], "energy_above_that_mixture_meV_per_atom": -25}, "structure": {"cell": {"a": 6.416, "c": 6.141}, "sites": [["La", "2c", "1/3", "2/3", 0.25], ["Hf", "2a", 0, 0, 0], ["Ge", "6h", 0.7982, 0.5964, 0.25]], "relaxed_in": "r²SCAN", "before_relaxation": {"source": "a calculated one from the Alexandria database", "space_group": "P6_3/mmc", "cell": {"a": 6.461, "c": 6.126}, "sites": [["La", "2c", "1/3", "2/3", 0.25], ["Hf", "2a", 0, 0, 0], ["Ge", "6h", 0.799, 0.598, 0.25]]}}, "notes_on_the_results": {"notes": ["The relaxed crystal is itself among the listed phases, one built by analogy with a form of LaTiGe₃.", "No lower state came from starting with parallel spins.", "Its electrons could fill whole bands, but these overlap the next by at least 1.55 eV."]}, "run_times": {"relaxation_and_ground_state": ["The learned potential PET-MAD, first guess at the structure, which DFT may not use (10 atoms): 15 s on 4 vCPUs (AMD EPYC).", "r²SCAN single point, 5 runs (10 atoms): from 13 s (4×4×4 k-mesh, spin-polarised) to 23 s (8×8×8 k-mesh) on 4 vCPUs (AMD EPYC), summing to 90 s.", "r²SCAN relaxation (10 atoms, 6×6×6 k-mesh, 5 steps): 22 s on 4 vCPUs (AMD EPYC).", "r²SCAN single point with band energies (10 atoms, 252 k-points, bands at 102 k-points): 10 s on 16 vCPUs (AMD EPYC).", "r²SCAN single point with density of states (10 atoms, 5×5×5 k-mesh, 10×10×10 k-mesh for the density of states): 17 s on 4 vCPUs (AMD EPYC).", "r²SCAN+SOC single point with density of states (10 atoms, 5×5×5 k-mesh, 10×10×10 k-mesh for the density of states): 17 s on 16 vCPUs (AMD EPYC).", "Together these used 17 vCPU-minutes."]}}